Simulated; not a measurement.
{"formula": "C14H12CdN4OS2", "space_group": "C2/c", "property": "effective masses", "method": {"name": "r²SCAN+rVV10 without spin–orbit coupling or phonons, as the bare bands' conductivity masses, averaged over each edge's carriers at 300 K", "program": "The DFT code and BoltzTraP2 26.3.1", "known_error": "In our tests against HSE06 with spin–orbit coupling, r²SCAN's mean masses were 8% off for the electrons of 12 semiconductors and 13% off for the holes of nine, which were mostly too light."}, "notes": ["A carrier's mass is the harmonic mean over directions.", "The distance to the next band is the least at one k-point, among the states within 0.1 eV of the edge.", "The remaining notes are on the crystal's structure and ground state.", "The gap in r²SCAN+rVV10 is typically 20 to 30% too narrow, by our tests."], "caution": "The crystal's structure or ground state is in some doubt; see the notes after the results.", "values": {"electron_mass_mₑ": 2.4, "electron_masses_by_direction_mₑ": {"along a": 1.8, "along b": 2.3, "normal to the ab plane": 4.1}, "electron_density_of_states_mass_mₑ": 2.3, "effective_density_of_conduction_states_at_300_K_per_cm3": 8.6e+19, "conduction_bottom_at": "Γ", "distance_to_the_next_conduction_band_eV": 0.0, "hole_mass_mₑ": 2.2, "hole_masses_by_direction_mₑ": {"at 29° from [101]": 1.0, "along b": 4.3, "at 10° from [10−1]": 10}, "hole_density_of_states_mass_mₑ": 3.2, "effective_density_of_valence_states_at_300_K_per_cm3": 1.4e+20, "valence_top_at": "Γ", "distance_to_the_next_valence_band_eV": 0.0}, "structure": {"cell": {"a": 9.447, "b": 7.856, "c": 20.159, "beta": 92.8}, "sites": [["Cd", "4a", 0, 0, 0], ["C", "8f", 0.0629, 0.4491, 0.329], ["C", "8f", 0.1021, 0.3212, 0.2858], ["C", "8f", 0.1467, 0.386, 0.5391], ["C", "8f", 0.1527, 0.1314, 0.6829], ["C", "8f", 0.1665, 0.4633, 0.8663], ["C", "8f", 0.1906, 0, 0.1409], ["C", "8f", 0.2438, 0.2782, 0.2806], ["O", "4e", 0, 0.2276, 0.25], ["N", "8f", 0.0685, 0.2758, 0.5235], ["N", "8f", 0.0847, 0.094, 0.1047], ["H", "8f", 0.0059, 0.1023, 0.3704], ["H", "8f", 0.0482, 0.4798, 0.1665], ["H", "8f", 0.0415, 0.1614, 0.6878], ["H", "8f", 0.1177, 0.2146, 0.0943], ["H", "8f", 0.1357, 0.3664, 0.901], ["H", "8f", 0.2277, 0.3237, 0.7524], ["S", "8f", 0.2506, 0.4563, 0.0624]], "relaxed_in": "r²SCAN+rVV10", "starting_structure": "a measured one from the Crystallography Open Database"}, "ground_state": {"method": "r²SCAN+rVV10", "program": "dft", "energy_above_hull_meV_per_atom": 228, "magnetic_order": "none"}, "notes_on_the_results": {"notes": ["The remaining notes are on the crystal's structure and ground state.", "Its volume ends 5% smaller than in the measured structure from which it began."]}, "run_times": {"this_property": ["r²SCAN+rVV10 single point with band energies, 6 runs (68 atoms, 15 k-points): from 18 s (bands at 25 k-points) to 2.0 min (bands at 320 k-points) on 16 vCPUs (AMD EPYC), summing to 8.0 min.", "BoltzTraP2, band interpolation and Boltzmann transport (68 atoms, 8 bands, 680 irreducible k-points): 13 s on 4 vCPUs (AMD EPYC).", "Together these used 2.1 vCPU-hours."]}}